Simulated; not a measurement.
{"formula": "Ba6RuAg", "space_group": "P-31c", "property": "relaxed structure and formation energy", "method": {"name": "r²SCAN", "program": "dft", "known_error": "On alloys and other crystals with few anions or none in our tests, it missed measured formation enthalpies by 0.05 eV per atom and volumes by 1.5% on average. Its competing phases and elements may have used any of our builds. Put on one zero, their energies agreed within 0.13 meV per atom in nine of ten, but about one magnetic run in fifty ended in another state."}, "notes": ["A learned potential took the relaxation's first steps, and DFT finished it. No distortion of lower symmetry was looked for, except any that an order of spins or orbitals brings, so the crystal may be unstable against one.", "The hull is built from a list of measured and predicted phases of these elements, in the same method. Most of those were relaxed by a learned potential and then loosely by DFT, which in a few left the potential's cell as it was.", "In our tests the cohesive energies of 22 transition metals missed by 0.4 eV per atom on average, and a compound carries its elements' errors in proportion.", "The states at the Fermi level are averaged over about 0.1 eV.", "The formation energy is relative to bcc Ba, hcp Ru and fcc Ag.", "Our list of phases has no other structure of this formula, so none was compared.", "r²SCAN can give a metal moments that are too large, or that the real one lacks, and can choose the wrong order."], "values": {"formation_energy_eV_per_atom": 0.017, "energy_above_hull_meV_per_atom": 84, "cohesive_energy_eV_per_atom": 2.66, "band_gap_eV": 0.0, "states_at_fermi_level_per_eV_per_atom": 0.67, "unenhanced_sommerfeld_coefficient_mJ_per_K2_per_mol_of_atoms": 1.58, "density_g_per_cm3": 4.23, "volume_Å3_per_atom": 50.65, "magnetic_order": "ferromagnetic", "kind_of_order_is_decided_in_this_method": true, "net_moment_μB_per_formula_unit": 0.74, "dimensions_of_bonding": 3, "is_polar": false, "nearest_neighbours_Å": {"Ba–Ru": 3.02, "Ba–Ag": 3.4}, "neighbours": {"Ba": "1 Ru at 3.02 Å and 1 Ag at 3.40 Å (Ru–Ba–Ag 134°)", "Ru": "6 Ba at 3.02 Å [octahedron]", "Ag": "6 Ba at 3.40 Å [octahedron, angles 87 to 96°]"}, "lowest_mixture_of_other_formulas": [{"formula": "Ba", "share_of_atoms": 0.625}, {"formula": "BaAg", "space_group": "Pnma", "share_of_atoms": 0.25, "formation_energy_eV_per_atom": -0.267, "structure_is_from": "the Materials Project"}, {"formula": "Ru", "share_of_atoms": 0.125}], "energy_above_that_mixture_meV_per_atom": 84}, "structure": {"cell": {"a": 7.817, "c": 15.313}, "sites": [["Ba", "12i", 0.0033, 0.3152, 0.6156], ["Ru", "2b", 0, 0, 0], ["Ag", "2c", "1/3", "2/3", 0.25]], "relaxed_in": "r²SCAN", "before_relaxation": {"source": "a calculated one from the Alexandria database", "space_group": "P-31c", "cell": {"a": 7.897, "c": 15.263}, "sites": [["Ba", "12i", 0.0057, 0.3171, 0.6173], ["Ru", "2b", 0, 0, 0], ["Ag", "2c", "1/3", "2/3", 0.25]]}}, "run_times": {"relaxation_and_ground_state": ["The learned potential PET-MAD, first guess at the structure, which DFT may not use (16 atoms): 10 s on 4 vCPUs (Intel Xeon).", "r²SCAN single point, 2 runs (16 atoms): 14 s (48 k-points, light settings) and 83 s (18 k-points, spin-polarised) on 4 vCPUs (Intel Xeon).", "r²SCAN single point, 7 runs (spin-polarised, light settings): from 16 s (16 atoms, 48 k-points) to 2.2 min (32 atoms, 50 k-points) on 16 vCPUs, summing to 8.3 min.", "r²SCAN relaxation, 4 runs (16 atoms): from 23 s (150 k-points, 3 steps) to 1.9 min (150 k-points, spin-polarised, 2 steps) on 16 vCPUs (Intel Xeon), summing to 3.8 min.", "r²SCAN single point with band energies (16 atoms, 150 k-points, bands at 54 k-points, spin-polarised): 96 s on 16 vCPUs (Intel Xeon).", "Together these used 3.8 vCPU-hours."]}}